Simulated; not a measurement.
{"formula": "Rb2Tl2CdBr6", "space_group": "C2/m", "property": "Bader charges", "method": {"name": "r²SCAN+rVV10, with Bader's analysis of the density", "program": "our DFT code", "known_error": "In our tests on over 100 crystals, our DFT code's and VASP's mean charges of an element differed by 0.01 e in the median, and by about 0.3 e at most, in perchlorates, where our DFT code's match a calculation with all the electrons."}, "notes": ["A Bader charge is not an oxidation state: in a salt it's usually smaller, and in an alloy it also counts how the atoms share the space.", "Our own script averages the atoms' charges, and gives any maximum of the density on a bond between two like atoms of a non-metal or metalloid to those atoms.", "The values leave out spin–orbit coupling.", "The remaining notes are on the crystal's structure and ground state.", "Without spin–orbit coupling, the gap in r²SCAN+rVV10 of a halide of Tl or Pb is typically about 10% too narrow.", "With spin–orbit coupling a gap in r²SCAN+rVV10 is usually too narrow, so it needn't be nearer the real one than the gap without."], "values": {"mean_charges_e": {"Rb": 0.84, "Tl": 0.67, "Cd": 1.09, "Br": -0.69}, "mean_basin_volumes_Å3": {"Rb": 28.6, "Tl": 33.8, "Cd": 17.4, "Br": 40.0}}, "structure": {"cell": {"a": 8.452, "b": 13.449, "c": 7.582, "beta": 110.38}, "sites": [["Rb", "4g", 0, 0.3431, 0], ["Tl", "4h", 0, 0.1848, 0.5], ["Cd", "2a", 0, 0, 0], ["Br", "4i", 0.1867, 0, 0.7584], ["Br", "8j", 0.2175, 0.1443, 0.2269]], "relaxed_in": "r²SCAN+rVV10", "starting_structure": "a calculated one from the Alexandria database"}, "ground_state": {"method": "r²SCAN+rVV10", "program": "our DFT code", "energy_above_hull_meV_per_atom": 62, "magnetic_order": "none"}, "notes_on_the_results": {"notes": ["The basins leave out 5% of the cell, where the density is under 0.001 electrons per bohr³."]}, "run_times": {"this_property": ["Our DFT code, r²SCAN+rVV10 single point with Bader charges (11 atoms, 96 k-points): 10 s on 16 vCPUs (Intel Xeon)."]}}